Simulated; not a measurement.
{"formula": "Rb2AgVS4", "space_group": "Fddd", "property": "infrared spectrum", "method": {"name": "r²SCAN+rVV10, from the harmonic vibrations at Γ and the Born charges, with the response to a field in r²SCAN", "program": "dft", "known_error": "In our tests of r²SCAN on 200 measured infrared and Raman lines of 41 crystals, half of the frequencies were within 1.6% and nine in ten within 7%, soft ones worst, but no intensity was compared with a measurement."}, "notes": ["By symmetry, the optical modes are 4Ag + 6B1g + 7B2g + 7B3g, seen in Raman spectra alone; 5B1u + 6B2u + 6B3u, seen in infrared spectra alone; and 4Au, seen in neither.", "Only a few kinds of bond are examined in naming a mode's motion, so it may also stretch others.", "The lines are at their harmonic, transverse frequencies. Stability away from Γ wasn't calculated. Intensities are areas, averaged over directions and for a mole of the formula as it's written. A relative one has the largest as 100, and is null where symmetry forbids the line. Brackets give the direction of the field that is absorbed. Only the main shares of the kinetic energy are given.", "The remaining notes are on the crystal's structure and ground state.", "r²SCAN+rVV10 puts Cu's and Ag's filled d levels too high, so such a compound's gap is typically 0.6 to 1.1 eV too narrow, and can close."], "caution": "Some of these results are doubtful; see the notes after them.", "structure": {"origin_choice": 2, "cell": {"a": 5.784, "b": 13.261, "c": 22.892}, "sites": [["Rb", "16g", 0.125, 0.125, 0.4439], ["Ag", "8a", 0.125, 0.125, 0.125], ["V", "8b", 0.125, 0.125, 0.625], ["S", "32h", 0.0796, 0.2773, 0.9309]], "relaxed_in": "r²SCAN+rVV10", "starting_structure": "a measured one from the Crystallography Open Database"}, "values": {"infrared_active_lines": 17, "strongest_line_cm-1": 450, "its_intensity_km_per_mol": 576, "total_intensity_km_per_mol": 1368, "highest_polar_longitudinal_frequency_cm-1": 480, "lines": [{"frequency_cm-1": 7, "symmetry": "B3g", "relative_intensity": null, "raman_active": true, "kinetic_energy": "Rb 79%, S 21%"}, {"frequency_cm-1": 30, "symmetry": "B2g", "relative_intensity": null, "raman_active": true, "kinetic_energy": "Ag 45%, S 26%, Rb 19%"}, {"frequency_cm-1": 34, "symmetry": "B3g", "relative_intensity": null, "raman_active": true, "kinetic_energy": "S 35%, Ag 32%, Rb 18%"}, {"frequency_cm-1": 44, "symmetry": "B1g", "relative_intensity": null, "raman_active": true, "kinetic_energy": "Ag 85%"}, {"frequency_cm-1": 47, "symmetry": "B2g", "relative_intensity": null, "raman_active": true, "kinetic_energy": "Rb 87%"}, {"frequency_cm-1": 51, "symmetry": "B2u (∥ b)", "relative_intensity": 1, "raman_active": false, "kinetic_energy": "Rb 73%, Ag 21%"}, {"frequency_cm-1": 52, "symmetry": "B3u (∥ a)", "relative_intensity": 2, "raman_active": false, "kinetic_energy": "Rb 83%"}, {"frequency_cm-1": 55, "symmetry": "B1u (∥ c)", "relative_intensity": 0, "raman_active": false, "kinetic_energy": "Ag 65%, Rb 18%"}, {"frequency_cm-1": 76, "symmetry": "B2u (∥ b)", "relative_intensity": 0, "raman_active": false, "kinetic_energy": "Ag 45%, Rb 35%"}, {"frequency_cm-1": 76, "symmetry": "B1g", "relative_intensity": null, "raman_active": true, "kinetic_energy": "Rb 86%"}, {"frequency_cm-1": 80, "symmetry": "Ag", "relative_intensity": null, "raman_active": true, "kinetic_energy": "Rb 97%"}, {"frequency_cm-1": 80, "symmetry": "B2g", "relative_intensity": null, "raman_active": true, "kinetic_energy": "Ag 41%, Rb 28%, S 22%"}, {"frequency_cm-1": 86, "symmetry": "B3u (∥ a)", "relative_intensity": 4, "raman_active": false, "kinetic_energy": "Rb 46%, S 39%"}, {"frequency_cm-1": 91, "symmetry": "Au", "relative_intensity": null, "raman_active": false, "kinetic_energy": "Rb 99%"}, {"frequency_cm-1": 95, "symmetry": "B3g", "relative_intensity": null, "raman_active": true, "kinetic_energy": "Rb 80%"}, {"frequency_cm-1": 96, "symmetry": "B3u (∥ a)", "relative_intensity": 0, "raman_active": false, "kinetic_energy": "S 63%, Rb 31%", "motion": "turns VS₄ groups"}, {"frequency_cm-1": 98, "symmetry": "B1g", "relative_intensity": null, "raman_active": true, "kinetic_energy": "S 60%, V 26%", "motion": "shifts VS₄ groups"}, {"frequency_cm-1": 101, "symmetry": "B2u (∥ b)", "relative_intensity": 13, "raman_active": false, "kinetic_energy": "Rb 53%, S 34%"}, {"frequency_cm-1": 102, "symmetry": "B2g", "relative_intensity": null, "raman_active": true, "kinetic_energy": "Rb 64%, S 27%"}, {"frequency_cm-1": 103, "symmetry": "B3g", "relative_intensity": null, "raman_active": true, "kinetic_energy": "S 77%, Rb 21%", "motion": "turns VS₄ groups"}, {"frequency_cm-1": 104, "symmetry": "B1u (∥ c)", "relative_intensity": 12, "raman_active": false, "kinetic_energy": "Rb 44%, S 37%, V 19%"}, {"frequency_cm-1": 156, "symmetry": "B3u (∥ a)", "relative_intensity": 8, "raman_active": false, "kinetic_energy": "Ag 48%, S 33%, V 17%"}, {"frequency_cm-1": 160, "symmetry": "B3g", "relative_intensity": null, "raman_active": true, "kinetic_energy": "Ag 46%, S 34%, V 18%"}, {"frequency_cm-1": 180, "symmetry": "B1u (∥ c)", "relative_intensity": 0, "raman_active": false, "kinetic_energy": "S 80%"}, {"frequency_cm-1": 181, "symmetry": "B1g", "relative_intensity": null, "raman_active": true, "kinetic_energy": "S 77%, V 18%"}, {"frequency_cm-1": 185, "symmetry": "B2u (∥ b)", "relative_intensity": 0, "raman_active": false, "kinetic_energy": "S 80%"}, {"frequency_cm-1": 186, "symmetry": "Ag", "relative_intensity": null, "raman_active": true, "kinetic_energy": "S 97%", "motion": "bends VS₄ groups"}, {"frequency_cm-1": 187, "symmetry": "Au", "relative_intensity": null, "raman_active": false, "kinetic_energy": "S 99%", "motion": "bends VS₄ groups"}, {"frequency_cm-1": 190, "symmetry": "B2g", "relative_intensity": null, "raman_active": true, "kinetic_energy": "S 79%, V 16%"}, {"frequency_cm-1": 220, "symmetry": "B1u (∥ c)", "relative_intensity": 1, "raman_active": false, "kinetic_energy": "S 92%", "motion": "stretches Ag–S"}, {"frequency_cm-1": 221, "symmetry": "B1g", "relative_intensity": null, "raman_active": true, "kinetic_energy": "S 93%", "motion": "stretches Ag–S"}, {"frequency_cm-1": 225, "symmetry": "B2u (∥ b)", "relative_intensity": 0, "raman_active": false, "kinetic_energy": "S 91%", "motion": "stretches Ag–S"}, {"frequency_cm-1": 226, "symmetry": "B2g", "relative_intensity": null, "raman_active": true, "kinetic_energy": "S 91%", "motion": "stretches Ag–S"}, {"frequency_cm-1": 270, "symmetry": "Ag", "relative_intensity": null, "raman_active": true, "kinetic_energy": "S 100%", "motion": "bends VS₄ groups"}, {"frequency_cm-1": 271, "symmetry": "Au", "relative_intensity": null, "raman_active": false, "kinetic_energy": "S 100%", "motion": "bends VS₄ groups"}, {"frequency_cm-1": 289, "symmetry": "B3u (∥ a)", "relative_intensity": 0, "raman_active": false, "kinetic_energy": "S 86%", "motion": "bends VS₄ groups"}, {"frequency_cm-1": 291, "symmetry": "B3g", "relative_intensity": null, "raman_active": true, "kinetic_energy": "S 85%", "motion": "bends VS₄ groups"}, {"frequency_cm-1": 403, "symmetry": "Au", "relative_intensity": null, "raman_active": false, "kinetic_energy": "S 100%", "motion": "stretches V–S symmetrically"}, {"frequency_cm-1": 405, "symmetry": "Ag", "relative_intensity": null, "raman_active": true, "kinetic_energy": "S 100%", "motion": "stretches V–S symmetrically"}, {"frequency_cm-1": 450, "symmetry": "B3u (∥ a)", "relative_intensity": 100, "raman_active": false, "kinetic_energy": "V 57%, S 42%", "motion": "stretches V–S antisymmetrically"}, {"frequency_cm-1": 454, "symmetry": "B3g", "relative_intensity": null, "raman_active": true, "kinetic_energy": "V 55%, S 44%", "motion": "stretches V–S antisymmetrically"}, {"frequency_cm-1": 460, "symmetry": "B2u (∥ b)", "relative_intensity": 54, "raman_active": false, "kinetic_energy": "V 54%, S 46%", "motion": "stretches V–S antisymmetrically"}, {"frequency_cm-1": 465, "symmetry": "B1u (∥ c)", "relative_intensity": 39, "raman_active": false, "kinetic_energy": "V 52%, S 48%", "motion": "stretches V–S antisymmetrically"}, {"frequency_cm-1": 467, "symmetry": "B2g", "relative_intensity": null, "raman_active": true, "kinetic_energy": "V 52%, S 48%", "motion": "stretches V–S antisymmetrically"}, {"frequency_cm-1": 480, "symmetry": "B1g", "relative_intensity": null, "raman_active": true, "kinetic_energy": "S 50%, V 50%", "motion": "stretches V–S antisymmetrically"}]}, "ground_state": {"method": "r²SCAN+rVV10", "program": "dft", "energy_above_hull_meV_per_atom": 0, "magnetic_order": "none"}, "notes_on_the_results": {"notes": ["The Born charges, as means over directions and each element's atoms, are 1.26 for Rb, 0.30 for Ag, 2.26 for V and −1.27 for S. A line's dipole needn't follow from the mean Born charges, since their principal values run from 1.58 to 3.20 for V and from −2.58 to −0.51 for S.", "The lowest vibration at Γ, at 7 cm⁻¹, is too near zero to tell whether the crystal would distort."]}, "run_times": {"this_property": ["r²SCAN+rVV10 finite-difference Γ-point phonons with their ground state (16 atoms, 40 k-points): 1.9 min on 16 vCPUs (Intel Xeon).", "r²SCAN DFPT permittivity and Born charges with their ground state (16 atoms, 40 k-points, further k-points of its own for the field's response): 15 s on 16 vCPUs (AMD EPYC).", "Together these used 34 vCPU-minutes."]}}